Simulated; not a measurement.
{"formula": "SnGe2As3", "space_group": "C2/m", "property": "band gap under pressure", "method": {"name": "r²SCAN+rVV10, from cells of slightly less and more volume with the shape and atoms relaxed, at 0 K", "program": "dft", "known_error": "In our tests of r²SCAN on nine mostly stiff crystals without moments, the gap's dE/d ln V was on average 1.0 eV from the measured one and its dE/dP 7 meV per GPa, though a soft crystal's error per GPa can be many times that."}, "notes": ["Its molecules, chains or layers are only weakly bound to one another, so the modulus, and any slope per GPa, is rough.", "The slopes leave out spin–orbit coupling, which can change them."], "caution": "Some of these results are doubtful; see the notes after them.", "structure": {"cell": {"a": 16.447, "b": 3.865, "c": 9.736, "beta": 103.03}, "sites": [["Sn", "4i", 0.2476, 0, 0.2867], ["Ge", "4i", 0.1251, 0, 0.4213], ["Ge", "4i", 0.4326, 0, 0.9137], ["As", "4i", 0.15, 0, 0.0319], ["As", "4i", 0.1432, 0, 0.6786], ["As", "4i", 0.4645, 0, 0.6754]], "relaxed_in": "r²SCAN+rVV10", "starting_structure": "a calculated one, made by putting other elements into a structure from the Materials Project or the Crystallography Open Database and relaxing it with the learned potential PET-OMat"}, "values": {"gap_slope_with_pressure_meV_per_GPa": -217, "gap_slope_with_log_volume_eV": 5.04, "least_direct_gap_slope_with_log_volume_eV": null, "hydrostatic_bulk_modulus_GPa": 23.2}, "ground_state": {"method": "r²SCAN+rVV10", "program": "dft", "energy_above_hull_meV_per_atom": 30, "band_gap_eV": 0.25, "band_gap_with_spin_orbit_eV": 0.25, "magnetic_order": "none"}, "notes_on_the_results": {"notes": ["With 1% less and more volume (steps of 0.01 in ln V), and the shape and atoms relaxed, the pressure changes by +0.24 and −0.22 GPa, which is a bulk modulus of 23.2 GPa. Each 1% of volume changes a by 0.71%, b by 0.04% and c by 0.47%, and the angles too.", "The r²SCAN+rVV10 gap changes by −48 meV when squeezed and by +53 meV when stretched, so dE/d ln V is 5.04 eV and dE/dP is −216.9 meV per GPa.", "The least direct gap changes by −45 meV when squeezed and by +50 meV when stretched. Those make no single slope. The squeezed side alone gives a dE/d ln V of 4.51 eV and the stretched side 5.00, and neither counts as a result.", "The remaining notes are on the crystal's structure and ground state.", "In r²SCAN+rVV10, a gap as narrow as this crystal's is often half the real one, or less."]}, "run_times": {"this_property": ["r²SCAN+rVV10 relaxation in a fixed cell, 9 runs (12 atoms, 144 k-points): from 10 s (1 step) to 29 s (4 steps) on 16 vCPUs (AMD EPYC), summing to 2.9 min.", "r²SCAN+rVV10 single point with band energies, 3 runs (12 atoms, 96 k-points, bands at 141 k-points): 16 to 28 s each on 16 vCPUs, summing to 61 s.", "Together these used 63 vCPU-minutes."]}}